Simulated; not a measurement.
{"formula": "PtSe2F", "space_group": "P-1", "property": "Bader charges", "method": {"name": "r²SCAN+rVV10, with Bader's analysis of the density", "program": "our DFT code", "known_error": "In our tests on over 100 crystals, our DFT code's and VASP's mean charges of an element differed by 0.01 e in the median, and by about 0.3 e at most, in perchlorates, where our DFT code's match a calculation with all the electrons."}, "notes": ["Sites are numbered by element in the order of the structure's list, and are given only where an element's atoms differ by 0.05 e or more.", "A Bader charge is not an oxidation state: in a salt it's usually smaller, and in an alloy it also counts how the atoms share the space.", "Our own script averages the atoms' charges, and gives any maximum of the density on a bond between two like atoms of a non-metal or metalloid to those atoms.", "The values leave out spin–orbit coupling."], "caution": "The crystal's structure or ground state is in some doubt; see the notes after the results.", "values": {"mean_charges_e": {"Pt": 0.08, "Se": 0.28, "F": -0.64}, "charges_of_unlike_sites_e": {"Pt1": 0.15, "Pt2": 0.02, "Se1": 0.57, "Se2": -0.02}, "mean_basin_volumes_Å3": {"Pt": 18.8, "Se": 21.5, "F": 14.2}}, "structure": {"cell": {"a": 3.76, "b": 6.542, "c": 6.326, "alpha": 82.42, "beta": 80.27, "gamma": 85.69}, "sites": [["Pt", "1a", 0, 0, 0], ["Pt", "1e", 0.5, 0.5, 0], ["Se", "2i", 0.0178, 0.3398, 0.7764], ["Se", "2i", 0.4224, 0.151, 0.2022], ["F", "2i", 0.2155, 0.7145, 0.443]], "relaxed_in": "r²SCAN+rVV10", "starting_structure": "a calculated one from the Alexandria database"}, "ground_state": {"method": "r²SCAN+rVV10", "program": "our DFT code", "energy_above_hull_meV_per_atom": 115, "magnetic_order": "none"}, "notes_on_the_results": {"notes": ["The remaining notes are on the crystal's structure and ground state.", "In r²SCAN+rVV10, a gap as narrow as this crystal's is often half the real one, or less."]}, "run_times": {"this_property": ["Our DFT code, r²SCAN+rVV10 single point with Bader charges (8 atoms, 270 k-points): 16 s on 16 vCPUs (Intel Xeon)."]}}